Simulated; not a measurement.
{"formula": "LaGaI4", "space_group": "C2/m", "property": "electric field gradients and quadrupole couplings", "method": {"name": "r²SCAN+rVV10", "program": "dft", "known_error": "In our tests on 74 crystals, 83 quadrupole couplings of various elements lay typically 10% from the measured ones, and within 25% four times in five, though small ones can be far off."}, "notes": ["The gradients are for atoms at rest. Vzz is the tensor's principal value of largest size. A coupling is the size of eQVzz/h, for the isotope's tabulated quadrupole moment Q (Stone, IAEA, INDC(NDS)-0833, 2021). A site's number counts its element's sites in the structure's order.", "Spin–orbit coupling is left out, which can move the gradients at and beside I. In our tests it moved some heavy elements' by next to nothing, and Bi's in Bi₂Se₃ by over half.", "The remaining notes are on the crystal's structure and ground state.", "The gap of a halide in r²SCAN+rVV10 is typically 25 to 35% too narrow, by our tests."], "values": {"sites": {"La": {"Vzz_1e21_V_per_m2": -8.32, "asymmetry": 0.31, "isotope": "139La", "quadrupole_coupling_size_MHz": 41.4, "highest_NQR_line_MHz": 8.79}, "Ga": {"Vzz_1e21_V_per_m2": 1.6, "asymmetry": 0.21, "isotope": "69Ga", "quadrupole_coupling_size_MHz": 6.63, "highest_NQR_line_MHz": 3.34}, "I1": {"Vzz_1e21_V_per_m2": -3.14, "asymmetry": 0.23, "Vzz_axis": "at 41° to its shortest bond (to La)", "isotope": "127I", "quadrupole_coupling_size_MHz": 52.3, "highest_NQR_line_MHz": 15.5}, "I2": {"Vzz_1e21_V_per_m2": -4.98, "asymmetry": 0.28, "Vzz_axis": "at 81° to its shortest bond (to La)", "isotope": "127I", "quadrupole_coupling_size_MHz": 82.8, "highest_NQR_line_MHz": 24.5}}}, "structure": {"cell": {"a": 15.832, "b": 4.634, "c": 8.079, "beta": 120.02}, "sites": [["La", "2a", 0, 0, 0], ["Ga", "2d", 0, 0.5, 0.5], ["I", "4i", 0.1263, 0, 0.8043], ["I", "4i", 0.3682, 0, 0.7099]], "relaxed_in": "r²SCAN+rVV10", "starting_structure": "a calculated one from the Alexandria database"}, "ground_state": {"method": "r²SCAN+rVV10", "program": "dft", "energy_above_hull_meV_per_atom": 93, "magnetic_order": "none"}, "notes_on_the_results": {"notes": ["By Löwdin's projections, I1's p orbital along the axis of Vzz holds 1.77 electrons, and the two across it 1.74 each on average; I2's p orbital along the axis of Vzz holds 1.76 electrons, and the two across it 1.74 each on average. These counts move charge from anions to cations, so they compare only between sites with like neighbours, and to about 0.03 electron. In our tests an imbalance of under 0.2 electron followed the gradient poorly."]}, "run_times": {"this_property": ["r²SCAN+rVV10 single point with electric field gradients (6 atoms, 144 k-points): 31 s on 4 vCPUs (Intel Xeon).", "r²SCAN+rVV10 single point (6 atoms, 144 k-points): 52 s on 4 vCPUs (Intel Xeon).", "Together these used 5.5 vCPU-minutes."]}}